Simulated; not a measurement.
{"formula": "SrZrNi2As2", "space_group": "P6_3/mmc", "property": "optical response and colour of a metal", "method": {"name": "r²SCAN", "program": "dft", "known_error": "In our tests on 21 metals, its reflectance near 633 nm missed the measured one by 4 percentage points in the median, but by 19 to 28 in copper, TiN and AuAl₂, and in an earlier test by 38 in VN."}, "notes": ["The spectrum is that of independent particles, without local fields or spin–orbit coupling. The free electrons' damping isn't calculated, but taken as 0.1 eV. The transitions between bands are smeared by 0.1 eV, and their lifetimes, which would smooth peaks and dips, are left out.", "A reflectance is a flat surface's at normal incidence, and the colour is that of its mirror reflection in daylight. They and ε are means over polarisations. The film is free-standing and has that mean ε, and the sunlight is AM1.5G. The sphere is far smaller than the wavelength, and a value for a range is a mean over photon energy.", "The lowest plasmon is taken as the first energy at which ε₁ rises through zero with an ε₂ under 2, or under 5 if that zero is sharp. The strongest peak of energy loss can lie far higher. Over 8 eV ε₁ often grazes zero, so the plasmon can be many eV wide, and another zero could have counted. Its energy hasn't been tested against measurement."], "structure": {"cell": {"a": 4.01, "c": 15.978}, "sites": [["Sr", "2b", 0, 0, 0.25], ["Zr", "2a", 0, 0, 0], ["Ni", "4f", "1/3", "2/3", 0.0988], ["As", "4f", "1/3", "2/3", 0.6114]], "relaxed_in": "r²SCAN", "starting_structure": "a calculated one, made by putting other elements into a structure from the Materials Project or the Crystallography Open Database and relaxing it with the learned potential PET-OMat"}, "values": {"unscreened_plasma_energy_of_free_electrons_eV": 3.13, "least_unscreened_plasma_energy_over_polarisations_eV": 0.91, "polarisation_of_plasmon_and_onset": "across c", "lowest_plasmon_eV": 15.58, "interband_onset_eV": null, "reflectance_percent": {"450 nm": 35, "550 nm": 41, "633 nm": 44, "650 nm": 45}, "permittivity_at_633_nm": {"ε1": 3.5, "ε2": 13}, "interband_ε2": {"0.5 eV": 15, "0.75 eV": 20, "1 eV": 19, "1.25 eV": 18, "1.5 eV": 13, "2 eV": 12, "3 eV": 8.7, "5 eV": 7.8}, "colour_CIELAB": {"L*": 70, "a*": -2, "b*": 6, "C*": 6}, "sunlight_absorbed_by_an_opaque_piece_percent": 54, "daylight_through_a_10_nm_film_percent": 35, "width_of_hyperbolic_range_eV": 0.21, "absorption_of_a_small_sphere_in_water_um2_per_um3": {"400 to 700 nm": 17, "700 to 1350 nm": 7.3}, "mean_interband_ε2_from_800_to_2500_nm": 17}, "ground_state": {"method": "r²SCAN", "program": "dft", "energy_above_hull_meV_per_atom": 0, "magnetic_order": "none"}, "notes_on_the_results": {"notes": ["The free electrons' plasma energy is 3.13 eV (3.8 across c and 0.9 along c). The plasmon is given for light polarised across c, where the crystal conducts best. That polarisation's ε₁ first rises through zero at 1.14 eV, but with an ε₂ of 12 that is too damped to count as a plasmon. The lowest zero that is sharp, or has little loss, is the plasmon at 15.58 eV.", "Up to 8 eV, the mean ε₂ of the transitions between bands has local peaks of 20 at 1.1 eV and 10 at 4.6 eV. For light polarised across c, the ε₂ of the transitions between bands is already over 1 at 0.3 eV, the lowest energy that is looked at, so no onset is given. A clear window, in which it stays under 1 just above the plasmon, is looked for only where the plasmon lies under 5 eV.", "At 633 nm, depending on the polarisation, it reflects 44% across c and 42% along c, a contrast of 2 points.", "The absorption of a small sphere of it in water has no strong, clear peak between 0.5 and 5 eV, but rises to 55 μm² per μm³ by 5 eV. The sphere's plasmon needs ε₁ near −3.5 and a small ε₂.", "From 0.3 eV, the lowest energy that is looked at, to 0.51 eV the crystal is hyperbolic: ε₁ is negative for one polarisation and positive for another, and in both larger in size than ε₂. The loss matters least at 0.44 eV, where ε is −53 + 41i across c and 25 + 3.2i along c. Its upper end is set by the negative ε₁, and just beyond it ε is −29 + 30i across c."]}, "run_times": {"this_property": ["r²SCAN single point with independent-particle optics (12 atoms, 363 k-points, 195 bands, k·p interpolation between the k-points): 88 s on 4 vCPUs (AMD EPYC)."]}}